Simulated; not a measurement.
{"formula": "TaMoO5", "space_group": "C2/c", "property": "effective masses", "method": {"name": "r²SCAN+U without spin–orbit coupling or phonons, as the bare bands' conductivity masses, averaged over each edge's carriers at 300 K", "program": "The DFT code and BoltzTraP2 26.3.1", "known_error": "We have no test on magnets, whose masses depend strongly on the functional and the U."}, "notes": ["A carrier's mass is the harmonic mean over directions.", "The distance to the next band is the least at one k-point, among the states within 0.1 eV of the edge.", "A density-of-states mass is that of one band with both spins which would hold as many carriers.", "Spin–orbit coupling on its heavy atoms can change the masses markedly.", "The moments are held in their order, which a real crystal may have lost at 300 K. Another order, even of nearly the same energy, can halve or double a heavy mass.", "These masses can depend strongly on the U, and with the same U two codes differed by a quarter in one of our tests. Real carriers in such a crystal may hop as small polarons, which are left out.", "Coordinates of k are in the reciprocal axes of the conventional cell.", "The remaining notes are on the crystal's structure and ground state.", "The gap in r²SCAN+U may be too narrow, but a U on Mo or W can also open a gap in a crystal that is really a metal.", "r²SCAN+U can choose the wrong magnetic order, or give one to a crystal that really has none.", "A U can give moments to a compound with one d electron that really has none, as it does the metal SrVO₃, and VO₂, whose ions really pair."], "caution": "The crystal's structure or ground state is in some doubt; see the notes after the results.", "structure": {"cell": {"a": 8.416, "b": 6.228, "c": 7.149, "beta": 115.06}, "sites": [["Ta", "4e", 0, 0.4705, 0.25], ["Mo", "4a", 0, 0, 0], ["O", "4e", 0, 0.1411, 0.25], ["O", "8f", 0.0171, 0.3168, 0.9534], ["O", "8f", 0.2424, 0.0309, 0.6309]], "relaxed_in": "r²SCAN+U (U = 2.7 eV on Mo)", "starting_structure": "a calculated one from the Alexandria database"}, "values": {"electron_mass_mₑ": 0.67, "electron_masses_by_direction_mₑ": {"normal to the bc plane": 0.33, "along b": 0.98, "along c": 2.4}, "electron_density_of_states_mass_mₑ": 1.6, "effective_density_of_conduction_states_at_300_K_per_cm3": 5.2e+19, "conduction_bottom_at": "zone-boundary point k = (0.5, 0.5, 0)", "distance_to_the_next_conduction_band_of_its_spin_eV": 0.14, "distance_to_the_conduction_bottom_of_the_other_spin_eV": 0.5, "hole_mass_mₑ": 1.4, "hole_masses_by_direction_mₑ": {"along b": 0.79, "along c": 1.3, "normal to the bc plane": 22}, "hole_density_of_states_mass_mₑ": 2.1, "effective_density_of_valence_states_at_300_K_per_cm3": 7.8e+19, "valence_top_at": "near k = (0.04, 0.51, 0)", "distance_to_the_next_valence_band_of_its_spin_eV": 0.5, "distance_to_the_valence_top_of_the_other_spin_eV": 0.6}, "ground_state": {"method": "r²SCAN+U", "program": "dft", "energy_above_hull_meV_per_atom": 58, "magnetic_order": "ferromagnetic", "kind_of_order_is_decided_in_this_method": false}, "notes_on_the_results": {"notes": ["The remaining notes are on the crystal's structure and ground state.", "The magnetic order is undecided, since the lowest states are too close to rank with confidence.", "The gap depends on the order: in r²SCAN+U and on the same k-points, another state, with opposed spins and no net moment, has a gap that is 0.33 eV wider."]}, "run_times": {"this_property": ["r²SCAN+U single point with band energies, 6 runs (14 atoms, 288 k-points, spin-polarised): from 13 s (bands at 1 k-point) to 41 s (bands at 320 k-points) on 16 vCPUs (AMD EPYC), summing to 2.6 min.", "BoltzTraP2, band interpolation and Boltzmann transport (14 atoms, 5 bands, 601 irreducible k-points): 8 s on 4 vCPUs (AMD EPYC).", "Together these used 42 vCPU-minutes."]}}